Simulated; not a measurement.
{"formula": "Tl2NpCl4F2", "space_group": "C2/m", "property": "magnetic ground state among collinear orders", "method": {"name": "r²SCAN+rVV10", "program": "dft", "known_error": "On compounds of Ce, Yb and the actinides in our tests, it told rightly whether a magnet has a net moment or is an antiferromagnet in 29 of 41, and gave moments to 30 of 43 that have no magnetic order."}, "notes": ["The moments are spins alone, and a site's is that within a sphere whose radius is about 0.4 of its atom's shortest bond.", "The values with spin–orbit coupling rest on a further run, with no atom moved and the spins started along c. All the others leave it out. A small change in an actinide's spin doesn't show that the coupling matters little.", "A partly filled 5f shell has several states in r²SCAN, and a calculation can end in one that is up to 0.1 eV per atom above the lowest, with another gap and another ranking of the magnetic orders.", "The moments on neptunium are the spins alone, without the orbital moment, which opposes the spin and is usually as large or larger. The real moments on neptunium, and their order, may be quite different, or they may vanish.", "r²SCAN puts the filled 5f levels of neptunium too high and the empty ones too low, so the real gap may be much wider than r²SCAN's, as it was by 1.5 to 2 eV in our tests of three dioxides.", "With spin–orbit coupling a gap in r²SCAN+rVV10 is usually too narrow, so it needn't be nearer the real one than the gap without."], "caution": "Some of these results are doubtful; see the notes after them.", "structure": {"cell": {"a": 11.213, "b": 7.406, "c": 5.5, "beta": 99.08}, "sites": [["Tl", "4i", 0.3343, 0, 0.685], ["Np", "2a", 0, 0, 0], ["Cl", "8j", 0.1098, 0.2578, 0.7862], ["F", "4i", 0.1441, 0, 0.2915]], "relaxed_in": "r²SCAN+rVV10", "starting_structure": "a calculated one from the Alexandria database"}, "values": {"magnetic_order": "ferromagnetic", "kind_of_order_is_decided_in_this_method": false, "net_moment_μB_per_formula_unit": 3.0, "magnetisation_T": 0.16, "site_moments_μB": {"Np": 2.5}, "with_spin_orbit": {"sizes_of_spin_moments_μB": {"Np": 2.38}, "net_spin_moment_μB_per_formula_unit": 2.87}, "without_it_on_the_same_k_points": {"sizes_of_spin_moments_μB": {"Np": 2.5}, "net_spin_moment_μB_per_formula_unit": 3.0}, "list_of_orders": [{"order": "parallel spins", "energy_meV_per_magnetic_atom": 0}, {"order": "spins opposed in half of the Np–Np pairs at 5.50 Å and half at 6.72 Å", "energy_meV_per_magnetic_atom": 0.0}, {"order": "spins opposed in none of the Np–Np pairs at 5.50 Å and half at 6.72 Å", "energy_meV_per_magnetic_atom": 0.1}, {"order": "spins opposed in all of the Np–Np pairs at 5.50 Å and half at 6.72 Å", "energy_meV_per_magnetic_atom": 0.1}]}, "ground_state": {"method": "r²SCAN+rVV10", "program": "dft", "energy_above_hull_meV_per_atom": 30}, "notes_on_the_results": {"notes": ["By their coarse meshes of k-points, the list's energies can be several meV off.", "The magnetic order is undecided, since the lowest states are too close to rank with confidence. One of them has opposed spins and no net moment, and the values are for another.", "This is the lowest state found from eight collinear starts. The list's distances and energies, per Np, are from rougher runs with fewer k-points, on the structure relaxed from parallel spins. With the full k-points, and relaxed only where that promised a gain, the best other state of short period (spins opposed in none of the pairs at 5.50 Å and half at 6.72 Å) lies 0.1 meV per Np higher. An order that turns over less often, as with two layers up and two down, or unevenly, as with one spin in four, lies closer to parallel spins, at +0.1 meV per Np with the full k-points, but isn't counted as the best other state. The gap depends on the order: in r²SCAN+rVV10 and on the same k-points, another state, with opposed spins and no net moment, has a gap that is 0.08 eV wider. The list leaves out further states, from +191 up."]}}